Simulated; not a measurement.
{"formula": "LiAlSi", "space_group": "F-43m", "property": "Raman spectrum", "method": {"name": "harmonic modes at Γ, from force constants, Born charges and Raman tensors by perturbation theory in r²SCAN, with Placzek's formula for a powder's areas at 532 nm and 300 K, off resonance", "program": "The DFT code, with our own scripts for the modes, their symmetries and their areas", "known_error": "In our tests on 40 insulators, half of 110 measured Raman lines were met within 1.4%, and nine in ten within 7%; the line of largest area was the one that is measured strongest in 8 of 10 crystals (whose spectra we took from memory), and no efficiency was set against a measured one."}, "notes": ["Strongest means of largest area. Widths aren't calculated, and a narrow line may stand taller.", "Only a few kinds of bond are examined in naming a mode's motion, so it may also stretch others.", "Stability away from Γ wasn't calculated."], "caution": "Some of these results are doubtful; see the notes after them.", "values": {"lines_allowed_by_symmetry": 2, "strongest_line_cm-1": 355, "strongest_line_percent_of_area": 58, "strongest_line_efficiency_1e-9_per_cm_per_sr": 720, "total_efficiency_1e-9_per_cm_per_sr": 1300, "lines": [{"frequency_cm-1": 355, "symmetry": "T2", "area_percent_of_strongest": 100, "kinetic_energy_and_motion": "Li 74%, Al 25%"}, {"frequency_cm-1": 375, "symmetry": "T2", "area_percent_of_strongest": 73, "kinetic_energy_and_motion": "Si 54%, Al 31%; stretches Al–Si"}], "optical_modes_by_where_symmetry_allows_them": {"Raman and infrared": "2T2"}, "mean_electronic_permittivity": 13.26}, "structure": {"cell": {"a": 5.918}, "sites": [["Li", "4a", 0, 0, 0], ["Al", "4b", 0.5, 0.5, 0.5], ["Si", "4c", 0.25, 0.25, 0.25]], "relaxed_in": "r²SCAN", "starting_structure": "a measured one from the Crystallography Open Database"}, "ground_state": {"method": "r²SCAN", "program": "dft", "energy_above_hull_meV_per_atom": 0, "magnetic_order": "none"}, "notes_on_the_results": {"notes": ["The line at 375 cm⁻¹ is 73% as strong as the strongest, so the calculation's error could make them change places.", "With a least direct gap of only 1.96 eV in r²SCAN, the Raman strengths are rough, and in our test a gap of 1.2 eV gave ZnO the wrong strongest line. They grow fast as a gap narrows, so any error in the gap shows in them, and a laser of 2.33 eV that is near the real gap, or above it, gives other strengths, by resonance.", "Polar modes are given at their transverse frequencies, with only the Raman area that is scattered within about 15 cm⁻¹ of those. Their longitudinal and oblique waves scatter at other frequencies, up to 419 cm⁻¹, and are left out of the lines, the total and the shares.", "The remaining notes are on the crystal's structure and ground state.", "In r²SCAN, a gap as narrow as this crystal's is often half the real one, or less."]}, "run_times": {"this_property": ["r²SCAN DFPT Γ-point phonons, permittivity and Born charges with their ground state (3 atoms, 7×7×7 k-mesh, 12×12×12 k-mesh for the density and further k-points of its own for the field's response): 17 s on 4 vCPUs (AMD EPYC).", "r²SCAN DFPT Raman tensors and χ⁽²⁾ with their ground state (3 atoms, 6×6×6 k-mesh, 10×10×10 k-mesh for the density and further k-points of its own for the field's response): 35 s on 16 vCPUs (Intel Xeon).", "Together these used 10 vCPU-minutes."]}}